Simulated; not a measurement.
{"formula": "LaSc3(BO3)4", "space_group": "C2/c", "property": "effective masses", "method": {"name": "r²SCAN without spin–orbit coupling or phonons, as the bare bands' conductivity masses, averaged over each edge's carriers at 300 K", "program": "The DFT code and BoltzTraP2 26.3.1"}, "notes": ["A carrier's mass is the harmonic mean over directions.", "The distance to the next band is the least at one k-point, among the states within 0.1 eV of the edge.", "A density-of-states mass gives the effective density of states at 300 K, and can lie under the conductivity mass where a band isn't parabolic.", "Values are capped at 50 mₑ. A heavier mass is only rough, and the interpolation's noise can make it far too light.", "Coordinates of k are in the reciprocal axes of the conventional cell.", "The remaining notes are on the crystal's structure and ground state.", "The gap in r²SCAN is typically 20 to 30% too narrow, by our tests."], "caution": "Some of these results are doubtful; see the notes after them.", "values": {"electron_mass_mₑ": 41, "electron_masses_by_direction_mₑ": {"at 8° from [10−1]": 32, "at 17° from [101]": 44, "along b": "over 50"}, "electron_density_of_states_mass_mₑ": 30, "effective_density_of_conduction_states_at_300_K_per_cm3": 4.1e+21, "conduction_bottom_at": "near k = (0.1, 0.67, −0.24)", "distance_to_the_next_conduction_band_eV": 0.0, "hole_mass_mₑ": 2.7, "hole_masses_by_direction_mₑ": {"along b": 1.6, "at 2° from a": 3.1, "at 2° from the normal to the ab plane": 6.2}, "hole_density_of_states_mass_mₑ": 2.7, "effective_density_of_valence_states_at_300_K_per_cm3": 1.1e+20, "valence_top_at": "Γ", "distance_to_the_next_valence_band_eV": 0.0}, "structure": {"cell": {"a": 7.732, "b": 9.886, "c": 12.071, "beta": 105.32}, "sites": [["La", "4e", 0, 0.0372, 0.25], ["Sc", "4e", 0, 0.575, 0.25], ["Sc", "8f", 0.0487, 0.2509, 0.5258], ["B", "8f", 0.2014, 0.3056, 0.2258], ["B", "8f", 0.246, 0.025, 0.0002], ["O", "8f", 0.0684, 0.24, 0.1468], ["O", "8f", 0.0994, 0.0922, 0.9334], ["O", "8f", 0.11, 0.4063, 0.9313], ["O", "8f", 0.1634, 0.2717, 0.7061], ["O", "8f", 0.2025, 0.4428, 0.2417], ["O", "8f", 0.245, 0.1145, 0.4935]], "relaxed_in": "r²SCAN", "starting_structure": "a measured one from the Crystallography Open Database"}, "ground_state": {"method": "r²SCAN", "program": "dft", "energy_above_hull_meV_per_atom": 0, "magnetic_order": "none"}, "notes_on_the_results": {"notes": ["Electrons, whose edge lies at a point near k = (0.1, 0.67, −0.24): 31.6 mₑ at 8° from [10−1], 44.3 at 17° from [101] and 54 along b, with a harmonic mean of 41.2. Their density-of-states mass, with all bands and valleys, is 29.8 mₑ. At the edge's own wavevector, the next band lies 0.02 eV higher. Among the states within 0.1 eV of the edge, that vertical distance falls to zero.", "HSE06 puts the conduction bottom near k = (0.67, 0, −0.33), so the electrons' masses may differ from these.", "A check of the slopes at some points suggests that the interpolation makes the electrons about 9% too heavy.", "The remaining notes are on the crystal's structure and ground state.", "The crystal's relaxation began in space group Cc with 40 atoms in the primitive cell, and ended within 0.03 Å of the higher symmetry of space group C2/c."], "on_the_method": {"known_error": "We have no test on bands as narrow as its electrons', whose masses depend strongly on the functional, and whose real carriers often hop as small polarons, while in our tests the holes' masses of nine semiconductors were 13% off HSE06's."}}, "run_times": {"this_property": ["r²SCAN single point with band energies, 5 runs (40 atoms, 24 k-points): from 24 s (bands at 44 k-points) to 2.2 min (bands at 320 k-points) on 16 vCPUs (AMD EPYC), summing to 6.9 min.", "r²SCAN single point with band energies (40 atoms, 24 k-points, bands at 1 k-point): 29 s on 4 vCPUs (AMD EPYC).", "BoltzTraP2, band interpolation and Boltzmann transport (40 atoms, 28 bands, 285 irreducible k-points): 13 s on 4 vCPUs (AMD EPYC).", "Together these used 1.9 vCPU-hours."]}}